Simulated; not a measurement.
{"formula": "HgIn2Te4", "space_group": "I-42m", "property": "relaxed structure and ground state", "method": {"name": "MS2", "program": "VASP 6.6.1", "in_general": "The crystal is relaxed with density functional theory in VASP, a plane-wave PAW code, using MS2, a meta-GGA functional, with spin. DFT starts from a learned potential's guess (PET-MAD or PET-OMat) where that lies near the starting structure, and from the starting structure too where the guess goes far. A few collinear magnetic orders are tried wherever a moment survives, and the relaxation keeps the starting symmetry unless such an order lowers it. All this is at 0 K, for perfectly ordered crystals, without zero-point energy, spin–orbit coupling, a Hubbard U or long-range dispersion forces. VASP gives the energies, forces and stresses, and our own optimiser moves the atoms and the cell, with the stress corrected for the finite cutoff. In our tests, runs on one structure settled in states up to 0.17 eV per atom apart, and volumes were up to 8% too small.", "caveats": ["Spin–orbit coupling, which is left out, may narrow this gap. In our tests on 257 tellurides, pooled over methods from PBE and r²SCAN to hybrids and G₀W₀, it took 0.2 eV off the gap in the median, and up to 0.6.", "Two orderings of Hg and In have been reported. This is the one in I-42m, and the one in I-4 is calculated apart."]}, "structure": {"cell": {"a": 6.227, "c": 12.638}, "sites": [["Hg", "2a", 0, 0, 0], ["In", "4d", 0, 0.5, 0.25], ["Te", "8i", 0.2768, 0.2768, 0.1128]], "relaxed_in": "MS2", "starting_structure": "a guess, made by ordering Hg and In as in a defect stannite, in the cell of an entry of the Crystallography Open Database", "before_relaxation": {"space_group": "I-42m", "cell": {"a": 6.186, "c": 12.37}, "sites": [["Hg", "2a", 0, 0, 0], ["In", "4d", 0, 0.5, 0.25], ["Te", "8i", 0.273, 0.273, 0.113]]}}, "values": {"volume_Å3_per_atom": 35.0, "density_g_per_cm3": 6.38, "formation_energy_eV_per_atom": -0.284, "band_gap_eV": 0.72, "least_direct_gap_eV": 0.72, "magnetic_order": "none"}, "notes_on_the_results": {"notes": ["Relaxed HgIn₂Te₄: space group I-42m, 7 atoms in the primitive cell, 35.00 Å³ per atom, 6.38 g/cm³", "Neighbours: Hg has 4 Te at 2.82 Å [HgTe₄ tetrahedron, angles 105 to 119°]. In has 4 Te at 2.81 Å [InTe₄ tetrahedron, angles 104 to 112°]. Te has 2 In at 2.81 Å and 1 Hg at 2.82 Å.", "Formation energy: −0.284 eV per atom, from solid Hg (space group R-3m), tetragonal In (space group I4/mmm) and trigonal Te (space group P3_121).", "Magnetism: no moments survive from a start with parallel spins.", "Band gap (MS2): 0.72 eV, direct, at Γ. Spin–orbit coupling, which is left out, may narrow this gap. In our tests on 257 tellurides, pooled over methods from PBE and r²SCAN to hybrids and G₀W₀, it took 0.2 eV off the gap in the median, and up to 0.6."]}, "run_times": {"this_calculation": ["The learned potential PET-MAD, first guess at the structure, which DFT may not use (7 atoms): 16 s on 4 vCPUs (AMD EPYC).", "VASP, MS2 single point, 3 runs (7 atoms): from 2.4 min (128 k-points) to 4.0 min (16 k-points, spin-polarised, light settings) on 4 vCPUs, summing to 8.8 min.", "The learned potential PET-OMat, finite-difference Hessian to precondition DFT's relaxation (7 atoms): 10 s on 4 vCPUs (AMD EPYC).", "VASP, MS2 relaxation (7 atoms, 36 k-points, 4 steps): 6.4 min on 4 vCPUs (AMD EPYC).", "VASP, MS2 single point with band energies (7 atoms, 75 k-points, bands at 93 k-points): 17 min on 4 vCPUs (AMD EPYC).", "Together these used 2.2 vCPU-hours."]}}